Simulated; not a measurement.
{"formula": "Sc2Se3", "space_group": "C2/m", "property": "point defect", "of": {"defect": "Zn on Sc's site", "site": ["Sc", "4g", 0, 0.3339, 0]}, "method": {"name": "r²SCAN supercell at one k-point, searched from several starting structures in PBEsol, corrected for its size, and set against HSE06's band edges", "program": "VASP 6.6.1, with our DFT code for the band edges and the permittivity, and pydefect 0.10.1 for the correction", "known_error": "Twenty-four acceptors' levels were 0.26 eV from measured ones on average, and mostly too deep; formation energies were 0.5 eV off for Schottky and Frenkel pairs, nearly all in halides, and a like calculation of neutral oxygen vacancies was 0.8 eV off."}, "notes": ["Charges from +1 to −1 were calculated, in a supercell of 50 atoms whose images lie 10.9 Å apart. There, at one mean-value k-point, away from Γ, VASP relaxed twelve defect structures with PBEsol, and then, with r²SCAN, the best at each charge that the defect held. A relaxation stops, often at its first step in the second functional, once it is predicted to gain under 4 meV more in the first or 8 meV in the second, and that gain is counted. One that runs out of steps may have up to 50 meV left. The size correction (after Kumagai and Oba) uses a static permittivity of 22 to 24 by axis. Of three sites it is on the one that is lowest at a charge of −1, by 0.12 and 0.14 eV in PBEsol. Its other charges were started only there, and on another site its levels may differ.", "Only the nearest neighbours are listed, so longer bonds may be left out."], "caution": "Some of these results are doubtful; see the notes after them.", "structure": {"cell": {"a": 6.67, "b": 11.542, "c": 6.666, "beta": 109.55}, "sites": [["Sc", "2a", 0, 0, 0], ["Sc", "2d", 0, 0.5, 0.5], ["Sc", "4g", 0, 0.3339, 0], ["Se", "4i", 0.2565, 0, 0.7514], ["Se", "8j", 0.2487, 0.3362, 0.7553]], "relaxed_in": "r²SCAN", "starting_structure": "a calculated one from the Alexandria database"}, "values": {"host_band_gap_eV": 1.4, "stable_charges": [0, -1], "transition_levels": [{"charges": "0/-1", "above_valence_band_eV": 0.01, "below_conduction_band_eV": 1.39, "kind": "shallow acceptor"}], "formation_energy_with_fermi_level_at_valence_band_top_eV": {"+1": 1.81, "0": 1.55, "-1": 1.56}, "formation_energy_with_fermi_level_in_mid_gap_eV": 0.86, "growth_for_these_energies": {"favours_the_defect": "most", "chemical_potentials_from_elements_at_0_K_eV": {"Zn": -1.7, "Sc": -4.92}, "in_equilibrium_with": ["elemental Se", "solid ZnSe from the Materials Project"]}}, "ground_state": {"method": "r²SCAN", "program": "our DFT code", "energy_above_hull_meV_per_atom": 0, "magnetic_order": "none"}, "notes_on_the_results": {"notes": ["Aligned by the mean electrostatic potential, HSE06's valence-band top lies 0.20 eV below r²SCAN's, and its conduction-band bottom 0.27 eV above r²SCAN's, whose gap is 0.94 eV with the supercell's settings. Unless it is said below, a deep level stays put while those edges move, so its depth changes by that edge's shift.", "The level (0/−1) is shallow: no deeper state of its hole was found by a search that began in PBEsol, and a hydrogen-like model with a calculated band mass of 0.47 free-electron masses binds it by roughly 0.012 eV. No positive state was found to be stable in the gap (though the crossing (+1/−1) lies only 0.12 eV inside the valence band).", "At a charge of −1, it has 4 Se at 2.49 to 2.53 Å, where Sc had 6 Se at 2.69 to 2.74 Å (of which 2 Se are now 3.26 Å away), and lies 0.6 Å off the site.", "At a charge of +1 it or the atoms near it can rearrange, but the best such structure that was found misses being stable by 0.26 eV where it comes nearest: it has 4 Se at 2.40 to 2.58 Å, where Sc had 6 Se at 2.69 to 2.74 Å (of which 2 Se are now 3.37 to 3.77 Å away), and lies 1.2 Å off the site, and one Se atom has moved 1.2 Å towards the defect's site, and two Se have formed a bond of 2.43 Å.", "Another form of this crystal is 2 meV per atom lower, so this one may be unstable to a distortion that this supercell can't hold.", "The remaining notes are on the crystal's structure and ground state.", "At its size, the gap in r²SCAN is typically 20 to 40% too narrow, by our tests, and can be under half the real one."]}, "run_times": {"this_property": ["Our DFT code, r²SCAN single point (10 atoms, 36 k-points): 6 s on 4 vCPUs (AMD EPYC).", "Our DFT code, HSE06 single point (10 atoms, 4×4×4 k-mesh): 45 s on 16 vCPUs (AMD EPYC).", "Our DFT code, r²SCAN single point with band energies (10 atoms, 84 k-points, bands at 4 k-points): 13 s on 4 vCPUs (AMD EPYC).", "Our DFT code, r²SCAN DFPT Γ-point phonons, permittivity and Born charges with their ground state (10 atoms, 4×4×4 k-mesh, 6×6×6 k-mesh for the density and further k-points of its own for the field's response): 92 s on 16 vCPUs (AMD EPYC).", "pydefect, finite-size charge corrections, 12 runs: 2 to 3 s each on 4 vCPUs (AMD EPYC), summing to 29 s.", "Its runs, timed or not, include those on the perfect crystal, and any on an element, but not those behind its hull of competing phases."]}}